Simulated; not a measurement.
{"formula": "Zr2Ru", "space_group": "Cmcm", "property": "optical response and colour of a metal", "method": {"name": "r²SCAN", "program": "dft", "known_error": "In our tests on 21 metals, its reflectance near 633 nm missed the measured one by 4 percentage points in the median, but by 19 to 28 in copper, TiN and AuAl₂, and in an earlier test by 38 in VN."}, "notes": ["The spectrum is that of independent particles, without local fields or spin–orbit coupling. The free electrons' damping isn't calculated, but taken as 0.1 eV. The transitions between bands are smeared by 0.1 eV, and their lifetimes, which would smooth peaks and dips, are left out.", "A reflectance is a flat surface's at normal incidence, and the colour is that of its mirror reflection in daylight. They and ε are means over polarisations. The film is free-standing and has that mean ε, and the sunlight is AM1.5G. The sphere is far smaller than the wavelength, and a value for a range is a mean over photon energy.", "The lowest plasmon is taken as the first energy at which ε₁ rises through zero with an ε₂ under 2, or under 5 if that zero is sharp. The strongest peak of energy loss can lie far higher. Over 8 eV ε₁ often grazes zero, so the plasmon can be many eV wide, and another zero could have counted. Its energy hasn't been tested against measurement."], "caution": "The crystal's structure or ground state is in some doubt; see the notes after the results.", "structure": {"cell": {"a": 3.311, "b": 14.355, "c": 4.813}, "sites": [["Zr", "4c", 0, 0.0766, 0.25], ["Zr", "4c", 0, 0.7672, 0.25], ["Ru", "4c", 0, 0.4216, 0.25]], "relaxed_in": "r²SCAN", "starting_structure": "a calculated one from the Open Quantum Materials Database"}, "values": {"unscreened_plasma_energy_of_free_electrons_eV": 4.11, "least_unscreened_plasma_energy_over_polarisations_eV": 3.49, "polarisation_of_plasmon_and_onset": "along a", "lowest_plasmon_eV": 13.04, "interband_onset_eV": null, "reflectance_percent": {"450 nm": 55, "550 nm": 58, "633 nm": 60, "650 nm": 60}, "permittivity_at_633_nm": {"ε1": 0.16, "ε2": 29}, "interband_ε2": {"0.5 eV": 54, "0.75 eV": 45, "1 eV": 35, "1.25 eV": 37, "1.5 eV": 38, "2 eV": 29, "3 eV": 19, "5 eV": 12}, "colour_CIELAB": {"L*": 81, "a*": 1, "b*": 3, "C*": 3}, "sunlight_absorbed_by_an_opaque_piece_percent": 40, "daylight_through_a_10_nm_film_percent": 17, "width_of_hyperbolic_range_eV": 0.0, "absorption_of_a_small_sphere_in_water_um2_per_um3": {"400 to 700 nm": 11, "700 to 1350 nm": 3.7}, "mean_interband_ε2_from_800_to_2500_nm": 40}, "ground_state": {"method": "r²SCAN", "program": "dft", "energy_above_hull_meV_per_atom": 29, "magnetic_order": "none"}, "notes_on_the_results": {"notes": ["The free electrons' plasma energy is 4.11 eV (4.4 along a, 3.5 along b and 4.3 along c). The plasmon is given for light polarised along a, where the crystal conducts best. That polarisation's ε₁ first rises through zero at 0.83 eV, but with an ε₂ of 41 that is too damped to count as a plasmon. The lowest zero that is sharp, or has little loss, is the plasmon at 13.04 eV.", "For light polarised along a, the ε₂ of the transitions between bands is already over 1 at 0.3 eV, the lowest energy that is looked at, so no onset is given. A clear window, in which it stays under 1 just above the plasmon, is looked for only where the plasmon lies under 5 eV.", "At 633 nm, by axis, ε is −3.2 + 29i along a, 2.5 + 30i along b and 1.2 + 29i along c. Depending on the polarisation, it reflects 62% along a, 59% along b and 59% along c, a contrast of 3 points.", "The absorption of a small sphere of it in water has no strong, clear peak between 0.5 and 5 eV, but rises to 46 μm² per μm³ by 5 eV. The sphere's plasmon needs ε₁ near −3.5 and a small ε₂.", "From 3.00 eV to 3.89 eV, ε₁ is negative for one polarisation and positive for another, and that is the widest of several such stretches. But to count as hyperbolic it has to be larger in size than ε₂ in both, and no such range is 0.05 eV wide. Within that stretch it comes nearest at 3.21 eV, where ε is −2.2 + 16i along a, 2.2 + 17i along b and −1.6 + 19i along c.", "The remaining notes are on the crystal's structure and ground state.", "Another structure of this formula, one from Alexandria in space group P4/mmm, lies 7 meV per atom below the crystal."]}, "run_times": {"this_property": ["r²SCAN single point with independent-particle optics (6 atoms, 560 k-points, 280-point k-mesh for the optics, 106 bands, k·p interpolation between the k-points): 82 s on 4 vCPUs (AMD EPYC)."]}}